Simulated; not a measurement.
{"title": "On amorphous Al₂O₃ with 7.2 F per nm², HCl hands one Cl to one Al atom, and leaves with one of the surface's halogen atoms", "sort": "barrier of a ligand exchange", "process": "A model of a step in thermal atomic layer etching. Materials and reagents are varied systematically, so this pair needn't be a known or workable etch.", "equation": "F* + HCl → Cl* + HF", "notation": "A star marks what is bound to the surface. Each gas is the one written molecule, though some would condense or form dimers, as those of Al and Ga do strongly.", "surface": "amorphous Al₂O₃ with 7.2 F per nm². The reacting atom is one of the top Al atoms, chosen for its bonds to F. It starts with 2 O and 2 F as neighbours, of which 1 F is terminal. Only paths that hand the ligand to that atom were searched.", "series": [{"series": "On fluorides and fluorinated surfaces, HCl hands one Cl to a metal atom, and leaves with one of the surface's halogen atoms", "what_changes": "the surface", "here": "amorphous Al₂O₃ with 7.2 F per nm²"}, {"series": "On surfaces of Al₂O₃ that end in a halide, HCl hands one Cl to a metal atom, and leaves with one of the surface's halogen atoms", "what_changes": "the face or the site", "here": "amorphous Al₂O₃ with 7.2 F per nm²"}, {"series": "On amorphous Al₂O₃ with 7.2 F per nm², a reagent hands one Cl to one Al atom, and leaves with one of the surface's halogen atoms", "what_changes": "the reagent", "here": "HCl"}, {"series": "On amorphous Al₂O₃ with 7.2 F per nm², HL hands one L to one Al atom, and leaves with one of the surface's halogen atoms", "what_changes": "the ligand L", "here": "Cl"}], "method": {"slab": "The slab was cut from a glass that the learned potential PET-MAD-S 1.6 quenched from the melt, and that r²SCAN+rVV10 relaxed to zero stress. Its lower part is held, and carries three split water molecules. That potential placed the water, and annealed the slab, and r²SCAN+rVV10 then chose among several forms. The top's F atoms took the places of the hydroxyls from four split water molecules. A search with that potential then led to a lower form of its top, which DFT confirmed and relaxed. For this record DFT relaxed all but the 52 held atoms of the slab's 103 (Al₃₆H₆O₅₃F₈), in a periodic cell of 10.36 by 10.70 Å at 90° (1.11 nm²) that is 25 Å high.", "dft": "Plane-wave PAW DFT, with a cutoff of 570 eV (around which the plane waves fade out), the Γ point alone, Gaussian smearing of 0.02 eV and a dipole correction. Each gas is one molecule in a box, at the same cutoff. Structures were converged on r²SCAN+rVV10's own forces, to 0.03 eV/Å unless a doubt says otherwise, by our optimiser, in which a learned potential only chooses the next point. Each energy is then a single point with a search for lower electronic states, magnetic ones included. The values in HSE06-D3(BJ), rev-vdW-DF2, RPBE and ωB97M-V are such single points on r²SCAN+rVV10's structures, and not those methods' own minima or saddles. RPBE has no dispersion term, so can put a state that dispersion binds, as it does a large adsorbed molecule, far too high.", "search": "Paths were searched with the potential PET-MAD (PET-MAD-S 1.6, learned from r²SCAN without spin), with D3(BJ) added. From 13 choices of reacting atoms it relaxed 213 poses with the bonds half made, tried to climb from 34 of them to saddles, and drove the bonds from 20 other starts, and found 42 paths, repeats included. The choices were of these sorts: H goes to a terminal F of the same Al atom; H goes to a terminal F that isn't bonded to that Al atom; H goes to a bridging F of the same Al atom; H goes to a bridging F that isn't bonded to that Al atom. 5 of the lowest paths were then tried in DFT. The record gives one that runs downhill from the gas if there is one, and otherwise the lowest, preferring those without side reactions. Each saddle has a negative curvature in DFT, and was followed down on both sides. A lower path, or another reaction altogether, may exist. Any barrier between the gas and the path's start wasn't searched for in DFT. Where a path's products lie above its saddle, it was ranked mostly by their energy in the potential. The potential also searched for deeper bound states, from about 30 starts in which the ligand had already passed. By the potential, none was deep enough for its rise to the products to exceed the path's largest.", "zero_point_terms": "They are harmonic, from the vibrations of 7 atoms at and around the reacting bonds, with all the others held.", "warnings": "The optimiser's points go through the program's interface for dynamics, which can warn of a trajectory's energy whenever the search jumps to an unrelated structure. A real change of electronic state at a given structure shows against its single point, and is then listed as a doubt."}, "known_errors": ["This sort missed our check against the temperatures at which chlorosilanes begin to exchange Cl for F on fluoride powders, which tests only an order. Over 14 cases, the path's highest point over the free reagent in r²SCAN+rVV10 put 16 of 22 like pairs (73%) in the measured order, where the mark was 75% and chance gives 50%. No other reagent or sort of surface was tested. Si(CH₃)₄, which doesn't react, lay above SiCl₄ on 5 of the 5 fluorides that have both values, where the mark was 5 of 6. No single step's measured barrier was found.", "A search with twice the effort and another seed led DFT to a highest saddle or a product over 0.1 eV lower in 8 of 28 repeated cases (by up to 1.19 eV), and to another sort of outcome in 3. On bare oxides alone, it found a lower one in 4 of 7. A finer k-mesh changed 14 cases' energies by 0.003 eV on average (0.4% of their mean size), and by at most 0.01.", "Molecules and crystals passed our check of the changes between like cases, against measured or tabulated enthalpies, which include the vibrations that these energies lack. r²SCAN+rVV10's mean errors, with their shares of the enthalpies' mean size, were 0.17 eV (5%) for 19 sublimations of halides, 0.10 eV (9%) for 13 gaseous dimers and adducts, 0.31 eV (33%) for 9 gas reactions that each exchange two to four F for Cl (half of it from InF₃ alone) and 0.33 eV (35%) for 4 reactions that form gaseous acetylacetonates. In the first two groups its values mostly lie above the enthalpies. On r²SCAN+rVV10's structures the four shares were 4, 8, 50 and 52% in HSE06-D3(BJ); 11, 10, 39 and 46% in rev-vdW-DF2; 43, 42, 41 and 53% in RPBE; 4, 5, 35 and 24% in ωB97M-V.", "Energies are electronic ones, extrapolated to no smearing, with no zero-point, thermal or entropy terms and no spin–orbit coupling. They hold for this slab and coverage, and the slab's size wasn't varied for this case."], "doubts": ["This is one patch of 1.1 nm² of one glass, whose sites differ from each other and from other patches'.", "Some of these results are doubtful; see the notes after them."], "reacting_bonds": {"site_and_mechanism": "H goes to a terminal F of the same Al atom", "bonds_to_form": ["Cl105–Al84", "H104–F101"], "bonds_to_break": ["H104–Cl105"], "bonds_free_to_break_or_stay": ["F101–Al84"]}, "outcome": "One saddle was found on the path. The step's largest rise is from the path's start to the products apart.", "values": [{"quantity": "barrier", "definition": "The energy of the saddle less that of the path's start.", "eV": {"r²SCAN+rVV10": 0.72, "HSE06-D3(BJ)": 0.73, "rev-vdW-DF2": 0.71, "RPBE": 0.64, "ωB97M-V": 0.87}, "agreement": "The slab's 4 methods with dispersion span 0.16 eV, or 22% of r²SCAN+rVV10's value.", "zero_point_term_to_add_eV": {"r²SCAN+rVV10": -0.05}}, {"quantity": "saddle's energy from the gas", "definition": "The energy of the saddle less that of the reactants apart. It's negative where the saddle lies below the gas's level.", "eV": {"r²SCAN+rVV10": 0.12, "HSE06-D3(BJ)": 0.14, "rev-vdW-DF2": 0.17, "RPBE": 0.44, "ωB97M-V": 0.29}, "agreement": "The slab's 4 methods with dispersion agree on the sign, and span 0.17 eV, or 142% of r²SCAN+rVV10's value. RPBE, without dispersion, has the same sign as r²SCAN+rVV10.", "zero_point_term_to_add_eV": {"r²SCAN+rVV10": 0.01}}, {"quantity": "reverse barrier", "definition": "The energy of the saddle less that of the path's end.", "eV": {"r²SCAN+rVV10": 0.36, "HSE06-D3(BJ)": 0.39, "rev-vdW-DF2": 0.32, "RPBE": 0.24, "ωB97M-V": 0.53}, "agreement": "The slab's 4 methods with dispersion span 0.21 eV, or 58% of r²SCAN+rVV10's value.", "zero_point_term_to_add_eV": {"r²SCAN+rVV10": -0.1}}, {"quantity": "largest rise", "definition": "Each method's own largest rise from one state to a later one, between the reactants and the products, among the states that it calculated. In r²SCAN+rVV10 it's from the path's start to the products apart.", "eV": {"r²SCAN+rVV10": 0.84, "HSE06-D3(BJ)": 0.73, "rev-vdW-DF2": 0.78, "RPBE": 0.64, "ωB97M-V": 0.87}, "agreement": "The slab's 4 methods with dispersion span 0.14 eV, or 17% of r²SCAN+rVV10's value.", "zero_point_term_to_add_eV": {"r²SCAN+rVV10": -0.02}}, {"quantity": "adsorption energy", "definition": "The energy of the path's start less that of the reactants apart. It's negative where the gas binds, before it reacts. Only places near the reacting sites were searched.", "eV": {"r²SCAN+rVV10": -0.6, "HSE06-D3(BJ)": -0.59, "rev-vdW-DF2": -0.53, "RPBE": -0.2, "ωB97M-V": -0.58}, "agreement": "The slab's 4 methods with dispersion agree on the sign, and span 0.07 eV, or 12% of r²SCAN+rVV10's value. RPBE, without dispersion, has the same sign as r²SCAN+rVV10.", "zero_point_term_to_add_eV": {"r²SCAN+rVV10": 0.06}}, {"quantity": "reaction energy", "definition": "The energy of the products apart less that of the reactants apart. It's negative where the step releases energy. The surface after was relaxed from this path's end, and may not be in its lowest form.", "eV": {"r²SCAN+rVV10": 0.24, "HSE06-D3(BJ)": 0.12, "rev-vdW-DF2": 0.24, "RPBE": 0.29, "ωB97M-V": 0.21}, "agreement": "The slab's 4 methods with dispersion agree on the sign, and span 0.12 eV, or 50% of r²SCAN+rVV10's value. RPBE, without dispersion, has the same sign as r²SCAN+rVV10.", "zero_point_term_to_add_eV": {"r²SCAN+rVV10": 0.04}}, {"quantity": "reaction energy before anything leaves", "definition": "The energy of the path's end less that of the reactants apart.", "eV": {"r²SCAN+rVV10": -0.24, "HSE06-D3(BJ)": -0.25, "rev-vdW-DF2": -0.14, "RPBE": 0.19, "ωB97M-V": -0.24}, "agreement": "The slab's 4 methods with dispersion agree on the sign, and span 0.11 eV, or 46% of r²SCAN+rVV10's value. RPBE, without dispersion, has the opposite sign to r²SCAN+rVV10.", "zero_point_term_to_add_eV": {"r²SCAN+rVV10": 0.11}}, {"quantity": "desorption energy of what leaves", "definition": "The energy of the products apart less that of the path's end. It includes the surface's relaxation afterwards, and no barrier to it was searched for.", "eV": {"r²SCAN+rVV10": 0.48, "HSE06-D3(BJ)": 0.37, "rev-vdW-DF2": 0.39, "RPBE": 0.09, "ωB97M-V": 0.45}, "agreement": "The slab's 4 methods with dispersion agree on the sign, and span 0.11 eV, or 23% of r²SCAN+rVV10's value. RPBE, without dispersion, has the same sign as r²SCAN+rVV10.", "zero_point_term_to_add_eV": {"r²SCAN+rVV10": -0.07}}], "rate_constants": {"about": "log₁₀ of rates in s⁻¹ over one saddle at one site, by harmonic transition-state theory. Each takes its method's energies, and r²SCAN+rVV10's quantum vibrations of the atoms that the zero-point terms cover, with those under 50 cm⁻¹ raised to that. The spread is that of the methods with dispersion. It isn't the whole error, since tunnelling, other paths, anharmonic motion and the other atoms' entropy are left out. None is given where a barrier is too low for the theory, or from a molecule that the method binds by under 3kT. They haven't been checked against measurements, and aren't rates of growth or etching.", "tables": [{"of": "From the gas over the saddle. It's for a free site and an ideal gas at 1 Torr, and holds while adsorbed molecules mostly desorb again. None is given where they would mostly fill the site. The products lie above this saddle, so the whole step can be far slower.", "rates": [{"celsius": 150, "log10_per_second": {"r²SCAN+rVV10": 1.1, "HSE06-D3(BJ)": 0.8, "rev-vdW-DF2": 0.4, "RPBE": -2.7, "ωB97M-V": -0.9}, "spread_in_decades": 2.0}, {"celsius": 250, "log10_per_second": {"r²SCAN+rVV10": 1.4, "HSE06-D3(BJ)": 1.2, "rev-vdW-DF2": 0.8, "RPBE": -1.7, "ωB97M-V": -0.3}, "spread_in_decades": 1.7}, {"celsius": 350, "log10_per_second": {"r²SCAN+rVV10": 1.6, "HSE06-D3(BJ)": 1.4, "rev-vdW-DF2": 1.1, "RPBE": -1.0, "ωB97M-V": 0.2}, "spread_in_decades": 1.4}]}, {"of": "From the path's start over the saddle. The molecule can desorb instead, so this doesn't rank gases by how readily they react. The products lie above this saddle, so the whole step can be far slower.", "rates": [{"celsius": 150, "log10_per_second": {"r²SCAN+rVV10": 4.4, "HSE06-D3(BJ)": 4.3, "rev-vdW-DF2": 4.6, "RPBE": 5.4, "ωB97M-V": 2.7}, "spread_in_decades": 1.9}, {"celsius": 250, "log10_per_second": {"r²SCAN+rVV10": 5.9, "HSE06-D3(BJ)": 5.9, "rev-vdW-DF2": 6.0, "RPBE": 6.7, "ωB97M-V": 4.5}, "spread_in_decades": 1.5}, {"celsius": 350, "log10_per_second": {"r²SCAN+rVV10": 7.0, "HSE06-D3(BJ)": 6.9, "rev-vdW-DF2": 7.0, "RPBE": null, "ωB97M-V": 5.8}, "spread_in_decades": 1.2}]}, {"of": "Backwards from the path's end over the saddle. The molecule can desorb instead, so this doesn't rank gases by how readily they react.", "rates": [{"celsius": 150, "log10_per_second": {"r²SCAN+rVV10": 9.0, "HSE06-D3(BJ)": 8.7, "rev-vdW-DF2": 9.6, "RPBE": null, "ωB97M-V": 7.0}, "spread_in_decades": 2.6}, {"celsius": 250, "log10_per_second": {"r²SCAN+rVV10": 9.6, "HSE06-D3(BJ)": 9.3, "rev-vdW-DF2": 10.0, "RPBE": null, "ωB97M-V": 7.9}, "spread_in_decades": 2.1}, {"celsius": 350, "log10_per_second": {"r²SCAN+rVV10": 10.0, "HSE06-D3(BJ)": 9.7, "rev-vdW-DF2": 10.3, "RPBE": null, "ωB97M-V": 8.6}, "spread_in_decades": 1.7}]}]}, "notes": ["The potential also found a route to the products apart with no saddle, whose top it puts at +0.2 eV, so the gas may be able to leave without crossing this one."], "states": {"about": "All of these are r²SCAN+rVV10's, unless a key names another method. An atom's number is its place in the cell, and a bonded neighbour is any atom within about 1.3 times the sum of the covalent radii, which at a saddle can be a mere contact. Energies count from the surface before the step, with any arriving gas far away. An imaginary wavenumber is from DFT's curvature along a direction that the optimiser's model gave, so its size is a lower limit. Stiff vibrations are the harmonic ones above 1300 cm⁻¹, of the atoms around the reacting bonds alone. A slab's gap and edges are those of the whole thin slab at its k-points, surface states and underside included, so they aren't the material's own. Where a molecule has no bound empty level, its LUMO is a state of its box. The dipole is the whole cell's, and is positive where its positive end is on top.", "in_order": [{"state": "the surface before the step", "is": "a minimum", "lengths_Å": {"F101–Al84": 1.64}, "bonded_neighbours_Å": {"Al84": "F101 1.64, F100 1.75, O86 1.78, O87 1.80", "F101": "Al84 1.64"}, "bader_charges_e": {"Al84": 2.6, "F101": -0.87}, "gap_eV": {"r²SCAN+rVV10": 4.63, "HSE06-D3(BJ)": 5.66}, "band_edges_from_the_vacuum_eV": {"r²SCAN+rVV10": {"highest_filled": -8.27, "lowest_empty": -3.63}, "HSE06-D3(BJ)": {"highest_filled": -9.13, "lowest_empty": -3.47}}, "dipole_e_Å": -1.2}, {"state": "the arriving gas", "is": "a molecule of HCl", "lengths_Å": {"H104–Cl105": 1.28}, "stiff_vibrations_per_cm": [2969], "bonded_neighbours_Å": {"H104": "Cl105 1.28", "Cl105": "H104 1.28"}, "bader_charges_e": {"H104": 0.29, "Cl105": -0.29}, "homo_lumo_gap_eV": {"r²SCAN+rVV10": 7.77, "HSE06-D3(BJ)": 8.29}}, {"state": "the path's start", "is": "a minimum", "energy_eV": -0.6, "lengths_Å": {"Cl105–Al84": 4.67, "H104–F101": 2.04, "H104–Cl105": 1.3, "F101–Al84": 1.67}, "stiff_vibrations_per_cm": [2681], "bonded_neighbours_Å": {"Al84": "F101 1.67, F100 1.74, O86 1.79, O87 1.79", "F101": "Al84 1.67", "H104": "Cl105 1.30", "Cl105": "H104 1.30, Al89 2.67"}, "bader_charges_e": {"Al84": 2.6, "F101": -0.87, "H104": 0.39, "Cl105": -0.37, "sum over the atoms from the gas": 0.02}, "gap_eV": {"r²SCAN+rVV10": 4.64, "HSE06-D3(BJ)": 5.67}, "dipole_e_Å": -0.99, "other_bonds_since_the_reactants": "Al89–Cl105 formed"}, {"state": "the saddle", "is": "a saddle", "energy_eV": 0.12, "lengths_Å": {"Cl105–Al84": 2.42, "H104–F101": 1.18, "H104–Cl105": 1.53, "F101–Al84": 1.8}, "angles_deg": {"H104–Cl105–Al84": 59, "F101–Al84–Cl105": 73, "Cl105–H104–F101": 142, "Al84–F101–H104": 86}, "imaginary_wavenumber_per_cm": 321, "stiff_vibrations_per_cm": [1470], "bonded_neighbours_Å": {"Al84": "F100 1.76, F101 1.80, O86 1.80, O87 1.81, Cl105 2.42", "F101": "H104 1.18, Al84 1.80", "H104": "F101 1.18, Cl105 1.53", "Cl105": "H104 1.53, Al84 2.42"}, "bader_charges_e": {"Al84": 2.6, "F101": -0.79, "H104": 0.58, "Cl105": -0.64}, "gap_eV": {"r²SCAN+rVV10": 4.61, "HSE06-D3(BJ)": 5.64}, "dipole_e_Å": -1.16, "other_bonds_since_the_reactants": "Al75–F100 formed, and Al63–F100 parted"}, {"state": "the path's end", "is": "a minimum", "energy_eV": -0.24, "lengths_Å": {"Cl105–Al84": 2.08, "H104–F101": 0.94, "H104–Cl105": 3.71, "F101–Al84": 2.8}, "stiff_vibrations_per_cm": [3808], "bonded_neighbours_Å": {"Al84": "F100 1.77, O86 1.78, O87 1.81, Cl105 2.08", "F101": "H104 0.94", "H104": "F101 0.94", "Cl105": "Al84 2.08"}, "bader_charges_e": {"Al84": 2.56, "F101": -0.76, "H104": 0.75, "Cl105": -0.81}, "gap_eV": {"r²SCAN+rVV10": 4.66, "HSE06-D3(BJ)": 5.6}, "dipole_e_Å": -1.21}, {"state": "the surface after the step", "is": "a minimum", "lengths_Å": {"Cl105–Al84": 2.08}, "bonded_neighbours_Å": {"Al84": "F100 1.75, O86 1.78, O87 1.80, Cl105 2.08", "Cl105": "Al84 2.08"}, "bader_charges_e": {"Al84": 2.56, "Cl105": -0.82}, "gap_eV": {"r²SCAN+rVV10": 4.63, "HSE06-D3(BJ)": 5.66}, "band_edges_from_the_vacuum_eV": {"r²SCAN+rVV10": {"highest_filled": -8.24, "lowest_empty": -3.6}, "HSE06-D3(BJ)": {"highest_filled": -9.09, "lowest_empty": -3.43}}, "dipole_e_Å": -1.18}, {"state": "the leaving gas", "is": "a molecule of HF", "lengths_Å": {"H104–F101": 0.92}, "stiff_vibrations_per_cm": [4091], "bonded_neighbours_Å": {"F101": "H104 0.92", "H104": "F101 0.92"}, "bader_charges_e": {"F101": -0.72, "H104": 0.72}, "homo_lumo_gap_eV": {"r²SCAN+rVV10": 9.74, "HSE06-D3(BJ)": 10.74}}]}, "structures": {"about": "Positions in Å of the reacting groups and the atoms that hold them, with the vacuum along +z. The minima and saddles are r²SCAN+rVV10's. The slab is periodic in its plane, so two bonded atoms may be printed a cell apart.", "the path's start": "Al84 7.91 0.08 15.72; O86 7.70 1.85 15.76; O87 6.58 -0.64 14.76; Al89 7.81 -4.88 15.23; F100 9.54 0.27 15.14; F101 7.98 -0.91 17.07; H104 7.50 -2.85 17.47; Cl105 7.16 -4.09 17.70", "the saddle": "Al84 7.57 0.15 16.10; O86 7.50 1.90 15.69; O87 6.55 -0.62 14.83; Al89 7.80 -4.95 15.09; F100 9.31 0.40 15.95; F101 6.57 0.33 17.59; H104 6.97 -0.74 17.89; Cl105 7.92 -1.84 17.42", "the path's end": "Al84 7.86 0.12 15.76; O86 7.69 1.89 15.79; O87 6.60 -0.67 14.73; Al89 7.78 -4.92 15.09; F100 9.35 0.29 14.81; F101 5.38 0.12 17.05; H104 4.79 -0.52 16.71; Cl105 8.40 -0.99 17.44"}, "notes_on_the_results": {"doubts": ["In the path's start, from which the barrier counts, the gas is bonded to Al89 and not to the reacting site. It binds there by 0.60 eV in r²SCAN+rVV10, so much of that value may be its release, and not the reaction's own barrier."]}, "run_times": ["search for a molecule's low forms with the learned potential OrbMol-v2, 2 runs (2 atoms): 9 to 16 s each on 8 vCPUs (AMD EPYC).", "search for the step's paths with the learned potential PET-MAD and D3(BJ) (105 atoms): 5,457 s on 16 vCPUs (AMD EPYC).", "r²SCAN+rVV10 relaxation, with the learned potential PET-MAD choosing the steps, 10 runs (103 to 105 atoms): 33 to 88 s each on 16 vCPUs (AMD EPYC, Intel Xeon).", "r²SCAN+rVV10 single point, with a search for lower electronic states, 13 runs (103 to 105 atoms): 37 to 86 s each on 16 vCPUs (AMD EPYC, Intel Xeon).", "r²SCAN+rVV10 relaxation of a molecule in the DFT code, with the learned potential PET-MAD choosing the steps, 3 runs (2 atoms): 9 to 21 s each on 8 vCPUs (AMD EPYC, Intel Xeon).", "r²SCAN+rVV10 single point of a molecule in the DFT code, with a search for lower electronic states, 5 runs (2 atoms): 14 to 37 s each on 8 vCPUs (AMD EPYC).", "r²SCAN+rVV10 search for saddles and their ends in the DFT code, with the learned potential PET-MAD choosing the steps (105 atoms): 504 s on 16 vCPUs (AMD EPYC).", "rev-vdW-DF2 single point of a molecule in the DFT code, with a search for lower electronic states, 4 runs (2 atoms): 9 to 21 s each on 8 vCPUs (AMD EPYC).", "RPBE single point of a molecule in the DFT code, with a search for lower electronic states, 4 runs (2 atoms): 6 to 9 s each on 8 vCPUs (AMD EPYC).", "HSE06-D3(BJ) single point of a molecule in the DFT code, with a search for lower electronic states, 4 runs (2 atoms): 11 to 19 s each on 8 vCPUs (AMD EPYC).", "ωB97M-V single point of a molecule in the DFT code, with a search for lower electronic states, 4 runs (2 atoms): 34 to 66 s each on 8 vCPUs (AMD EPYC).", "rev-vdW-DF2 single point, with a search for lower electronic states, 3 runs (103 atoms): 36 to 48 s each on 16 vCPUs (AMD EPYC).", "RPBE single point, with a search for lower electronic states, 3 runs (103 atoms): 21 to 41 s each on 16 vCPUs (AMD EPYC, Intel Xeon).", "HSE06-D3(BJ) single point, with a search for lower electronic states, 3 runs (103 atoms): 11 to 14 s each on one H200.", "ωB97M-V single point, with a search for lower electronic states, 3 runs (103 atoms): 18 to 22 s each on one H200.", "rev-vdW-DF2 single points on 4 structures in the DFT code, with a search for lower electronic states (105 atoms): 181 s on 16 vCPUs (AMD EPYC).", "RPBE single points on 4 structures in the DFT code, with a search for lower electronic states (105 atoms): 93 s on 16 vCPUs (AMD EPYC).", "HSE06-D3(BJ) single points on 4 structures in the DFT code, with a search for lower electronic states (105 atoms): 43 s on one H200.", "ωB97M-V single points on 4 structures in the DFT code, with a search for lower electronic states (105 atoms): 78 s on one H200.", "r²SCAN+rVV10 force constants by finite differences in the DFT code, 5 runs (103 to 105 atoms): 186 to 418 s each on 16 vCPUs (AMD EPYC, Intel Xeon).", "r²SCAN+rVV10 force constants by finite differences in the DFT code, 2 runs (2 atoms): 25 s each on 8 vCPUs (AMD EPYC).", "search for bound states with the learned potential PET-MAD and D3(BJ) (105 atoms): 303 s on 16 vCPUs (Intel Xeon).", "search for low forms with the learned potential PET-MAD and D3(BJ) (103 atoms): 1,075 s on 16 vCPUs (AMD EPYC).", "r²SCAN+rVV10 relaxation of a molecule in the DFT code, with the learned potential OrbMol-v2 choosing the steps, 2 runs (2 atoms): 12 to 13 s each on 16 vCPUs (AMD EPYC)."]}